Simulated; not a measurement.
{"formula": "MnPd5Pt6", "space_group": "Immm", "property": "altermagnetism and spin splitting", "method": {"name": "r²SCAN", "program": "dft", "known_error": "Its classing of a given order agreed with a second analysis for all 137 antiferromagnets in our tests, so it is as sure as the calculated order and structure."}, "notes": ["The values leave out spin–orbit coupling.", "The remaining notes are on the crystal's structure and ground state.", "r²SCAN can give a metal moments that are too large, or that the real one lacks, and can choose the wrong order."], "values": {"is_altermagnet": false, "largest_spin_moment_within_a_sphere_μB": 4.09}, "structure": {"cell": {"a": 3.898, "b": 7.896, "c": 11.718}, "sites": [["Mn", "2a", 0, 0, 0], ["Pd", "2d", 0.5, 0, 0.5], ["Pd", "4i", 0, 0, 0.335], ["Pd", "4j", 0.5, 0, 0.1638], ["Pt", "4h", 0, 0.2539, 0.5], ["Pt", "8l", 0, 0.248, 0.1659]], "relaxed_in": "r²SCAN", "starting_structure": "a calculated one from the Alexandria database"}, "ground_state": {"method": "r²SCAN", "program": "dft", "energy_above_hull_meV_per_atom": 16, "magnetic_order": "antiferromagnetic"}, "notes_on_the_results": {"notes": ["In the calculated order, spins are parallel out to 3.90 Å, and opposed in all of the Mn–Mn pairs at 7.33 Å and in none at 7.80 Å. The real crystal's pattern can be another.", "It isn't an altermagnet, since a translation takes one spin's atoms to the other's, which makes the two spins' bands the same at every k-point. None of the orders that were searched is one."]}}